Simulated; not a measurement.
{"formula": "U3Rh3Sb4", "space_group": "I-43d", "property": "a calculation that gave no result", "of": {"calculation": "small strains"}, "method": {"name": "small strains, for the crystal as relaxed in r²SCAN", "program": "The DFT code for the ground state"}, "notes": ["The remaining notes are on the crystal's structure and ground state.", "A partly filled 5f shell has several states in r²SCAN, and a calculation can end in one that is up to 0.1 eV per atom above the lowest, with another gap and another ranking of the magnetic orders. In our tests, r²SCAN's volumes for metals with moments on uranium ran from 4% too small to 7% too large.", "DFT can miss strong correlation in the 5f bands of uranium, so the real states at the Fermi level may be quite different.", "r²SCAN can give a metal moments that are too large, or that the real one lacks, and can choose the wrong order."], "caution": "The crystal's structure or ground state is in some doubt; see the notes after the results.", "structure": {"cell": {"a": 9.674}, "sites": [["U", "12a", 0.375, 0, 0.25], ["Rh", "12b", 0.875, 0, 0.25], ["Sb", "16c", 0.0817, 0.0817, 0.0817]], "relaxed_in": "r²SCAN", "starting_structure": "a calculated one from the Materials Project"}, "ground_state": {"method": "r²SCAN", "program": "dft", "energy_above_hull_meV_per_atom": 0, "magnetic_order": "antiferromagnetic", "kind_of_order_is_decided_in_this_method": false}, "notes_on_the_results": {"notes": ["A strained cell's electrons did not reach self-consistency.", "The remaining notes are on the crystal's structure and ground state.", "The ground state's moments on uranium are the spins alone, without the orbital moments that spin–orbit coupling brings. The real moments on uranium, and their order, may be quite different, and in many such metals they vanish.", "The magnetic order is undecided, since the lowest states are too close to rank with confidence.", "In its magnetic order, a distortion strains the crystal by up to 0.3% and shifts atoms by up to 0.02 Å, which is averaged out in the structure that is given."]}, "run_times": {"this_calculation": ["r²SCAN relaxation in a fixed cell for the elastic constants, with its SCF unconverged, 13 runs (20 atoms, 6×6×6 k-mesh, spin-polarised): 13 min to 2.1 h each on 16 vCPUs, summing to 11 h."]}}